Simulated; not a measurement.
{"formula": "PbTaSe2", "space_group": "P-6m2", "property": "sound speeds, the Debye temperature, and rough estimates of the thermal conductivity", "method": {"name": "Christoffel's equation for sound, starting from the crystal as relaxed in BEEF-vdW", "program": "VASP 6.6.1", "run_in": "BEEF-vdW", "by_quantity": ["Debye temperature, longitudinal speed of sound, transverse speed of sound: BEEF-vdW, from the elastic constants"], "in_general": "The elastic constants, from strained cells in the ground state's own method, give the speeds and the Debye temperature. Cahill's model gives the conductivity of a glass, and Slack's formula a rough one for the crystal, with no scattering calculated and the anharmonicity guessed from Poisson's ratio. In our test on 51 measured crystals, with r²SCAN's elastic constants, Slack's was typically off by a factor of 2.6, either way. The ground state's own program gives the stresses. Our own scripts fit the elastic constants to them, and apply the published formulas."}, "values": {"longitudinal_sound_speed_of_a_polycrystal_in_km/s": 3.12, "shear_sound_speed_of_a_polycrystal_in_km/s": 1.58, "Debye_mean_of_the_sound_speeds_in_km/s": 1.63, "highest_sound_speed_in_any_direction_in_km/s": 3.78, "lowest_sound_speed_in_any_direction_in_km/s": 0.86, "acoustic_impedance_of_a_polycrystal_in_MRayl": 27.9, "Debye_temperature_from_the_elastic_constants_in_K": 165, "least_lattice_thermal_conductivity_at_300_K_by_Cahill's_model_in_W/(m_K)": 0.39, "lattice_thermal_conductivity_at_300_K_by_Slack's_formula_in_W/(m_K)": null}, "structure": {"cell": {"a": 3.497, "c": 9.569}, "sites": [["Pb", "1a", 0, 0, 0], ["Ta", "1d", "1/3", "2/3", 0.5], ["Se", "2g", 0, 0, 0.3262]], "relaxed_in": "BEEF-vdW", "starting_structure": "a measured one from the Crystallography Open Database"}, "notes_on_the_results": {"notes": ["Sound, from the elastic constants by VASP's BEEF-vdW: in a polycrystal 3.12 km/s lengthwise and 1.58 in shear, from a bulk modulus of 57.0 GPa, a shear modulus of 22.4 GPa and a density of 8.95 g/cm³. Its acoustic impedance is 27.9 MRayl.", "The three waves' speeds in km/s are 3.68, 2.18 and 0.86 along a; 3.78, 0.86 and 0.86 along c. Over all directions they range from 0.86 to 3.78.", "Debye temperature: 165 K, from a mean speed of 1.63 km/s, which is over the single crystal's directions and weights the slowest waves most.", "Cahill's model gives 0.39 W/(m K) at 300 K for the conductivity that its lattice would have as a glass, which is roughly the least that it could have.", "In BEEF-vdW it is a metal, whose electrons carry and scatter heat, so Slack's estimate is left out."]}, "run_times": {"this_calculation": ["The learned potential PET-OMat, finite-difference Hessian to precondition DFT's relaxation, 4 runs (4 atoms): 7 to 8 s each on 4 vCPUs (Intel Xeon), summing to 31 s.", "VASP, BEEF-vdW relaxation in a fixed cell for the elastic constants, 4 runs (4 atoms, 3,528 k-points): from 3.5 min (2 steps) to 17 min (4 steps) on 16 vCPUs (Intel Xeon), summing to 38 min.", "Together these used 10 vCPU-hours."]}}